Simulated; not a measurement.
{"formula": "Ba3WO6", "space_group": "Fm-3m", "property": "phonon-limited carrier mobility", "of": {"carriers": "electrons"}, "method": {"name": "An attempt at the iterated Boltzmann equation with all phonons and electron–phonon matrix elements in PBEsol at the structure given, dipoles and quadrupoles included, on bands that our own script fitted to HSE06's, without spin–orbit coupling", "program": "ABINIT 10.8.3, and our DFT code for HSE06's bands", "known_error": "In our tests it found imaginary phonons in several crystals that exist at 300 K, among them halides of silver and thallium, and cubic perovskites."}, "notes": ["In an oxide whose conduction band is made of d states, as this one's may be, the electrons drag a distortion of the lattice along. This calculation leaves that out, and gave two such oxides five and eight times their measured mobilities.", "The remaining notes are on the crystal's structure and ground state.", "A real form can lie above another if it is made at high pressure or temperature. DFT can also misrank two forms, as r²SCAN puts rutile above anatase, and hcp Co above bcc.", "In a wide-gap oxide of Ti, V, Nb, Ta, Mo or W, the gap in r²SCAN is typically 0 to 15% below the measured edge of absorption, by our tests."], "caution": "Some of these results are doubtful; see the notes after them.", "values": {"drift_mobility_300K_cm2_per_V_s": null}, "structure": {"cell": {"a": 8.853}, "sites": [["Ba", "4a", 0, 0, 0], ["Ba", "8c", 0.25, 0.25, 0.25], ["W", "4b", 0.5, 0.5, 0.5], ["O", "24e", 0.2831, 0, 0]], "relaxed_in": "r²SCAN", "starting_structure": "a calculated one from the Materials Project"}, "ground_state": {"method": "r²SCAN", "program": "our DFT code", "energy_above_hull_meV_per_atom": 106, "magnetic_order": "none"}, "notes_on_the_results": {"notes": ["No value is given, since the crystal has imaginary phonons in PBEsol at this structure, which wasn't relaxed in PBEsol. The crystal may distort, or be held by its atoms' own motion, or PBEsol may be wrong at this structure.", "The run's numbers follow all the same, and may be far off. Its mobility at 300 K came out at 17 cm²/(V s). The imaginary phonons, which reach about 22i meV, are left out of the scattering. Real phonons near zero energy scatter too strongly, since nothing here stiffens them as the atoms' own motion would at 300 K.", "The electrons lie in three valleys at X.", "Averaged over the electrons at 300 K, their conductivity mass is 0.67 mₑ and their density-of-states mass, for all the valleys together, 1.63 mₑ. The mobility and that conductivity mass imply that they lose their momentum every 6.6 fs.", "With PBEsol's gap widened by 1.39 eV to HSE06's, the electronic permittivity is 4.0. The highest phonon has 103 meV.", "With a third as many wavevectors for the carriers, the mobility is 16% higher, so a finer mesh would probably lower it further.", "The remaining notes are on the crystal's structure and ground state.", "The crystal lies 106 meV per atom above another structure of this formula, one built by analogy with a form of Sr₃WO₆, in space group P1."]}, "run_times": {"this_property": ["ABINIT, PBEsol search for band valleys with its ground state (10 atoms): 7.1 min on 32 vCPUs (Intel Xeon).", "ABINIT, PBEsol DFPT electron–phonon coupling with its ground state and iterative Boltzmann mobilities, completed despite an imaginary phonon (10 atoms, 3×3×3 q-mesh, k-meshes up to 22×22×22 near the band edge): 2.0 h on 60 vCPUs (Intel Xeon)."]}}